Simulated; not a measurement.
{"step": "Ni(CH2CHCH2)2* → Ni(CH2CHCH2)* + CH2CHCH2*", "covered_by": "I*, 6 in the cell, or 5.2 a nm²", "face": "NiSi(111)", "about": "Part of a network of reactions for the thermal atomic layer deposition of NiSi on itself. The slab was cut from the crystal at rev-vdW-DF2's lattice (a = 5.156, b = 3.364, c = 5.600 Å), and is 8.2 Å thick, with its lowest 57% of atoms held and Ni and Si outermost. In rev-vdW-DF2 it had the lowest surface energy, by only 1 to 3%, of 39 endings of 9 low-index faces that aren't polar, each in its smallest cell, at chemical potentials midway between those of the film's equilibria with its two neighbouring solids. In rev-vdW-DF2's tests of this slab with Cl, CO and an adatom, a finer k-mesh than the energies' moved an energy of adsorption by up to 0.01 eV (0.8%), a wider cell (where the site was the same) by 0.009 eV (0.7%), and more held layers by 0.03 eV (2.3%), where the percentages are of those energies' mean size.", "method": "Plane-wave PAW DFT in our DFT code. rev-vdW-DF2 made the structures and vibrations, from starts that learned potentials proposed, and r²SCAN+rVV10, optB88-vdW and RPBE are single points on those structures. optB88-vdW is close kin to rev-vdW-DF2, so their agreement shows little. RPBE has no dispersion, so it binds large fragments too weakly, to the slab and to each other. A star marks what is adsorbed. Energies are electronic, with no zero-point energy unless they say so. PET-MAD ran with D3 dispersion. The slab is Ni42Si48, with its lowest 51 atoms held, in a cell of 1.16 nm² by 27.5 Å, with a dipole correction. Its k-mesh is 2×2 shifted for structures and 3×3 shifted for energies, which are extrapolated from a Gaussian smearing of 0.2 eV. Each energy had a search for lower electronic states. rev-vdW-DF2's also tested for a magnet, and the other methods have spin only where it found one. In a bond or a structure the slab's atoms are marked (s) and the layer's (l), and z is from the slab's highest atom under the layer alone. Atoms count as bonded within 1.22 times the sum of their covalent radii plus 0.1 Å, and hollows of different stacking aren't told apart. Wavenumbers are with the slab held still, so by the reduced mass the stretch of a bond to one of its atoms is too low, by up to about half where that atom is much the lighter. The layer is held still too, so the stretch of a heavy atom's bond to one of its light atoms can be several times too low. The layer's copies are spectators, and whatever the equation names is added to them. Every structure has that same count, which stay whole on the slab but are arranged anew, and its energy is taken against the layer alone, as its own search arranged it, which needn't be the lowest way. What is added can squeeze the spectators into the rest of a small cell, which can cost more than on a wide face at this coverage. Only a metal atom that is added, bare or in a complex, may bond to spectators, and not if one of its ligands is their like. Any other bond to one counts as another species, and so as another step. Whether such a layer would form, or last at a process's temperature, isn't tested here. Each reactant and product is at its lowest found, in a cell of its own with the whole layer. But Ni(CH2CHCH2)2* was sought by landing the free molecule, so a lower form may lie behind a barrier. A path may pass through such a form, and the values still count from the given one.", "the_layer_alone_in_rev-vdW-DF2": {"copies_by_their_bonds": {"I to 1 Si": 4, "I to 1 Ni and 1 Si": 2}}, "search": "The learned potential PET-MAD began 32 scans, tried tops in 80 further arrangements of the spectators, and refined the lowest. DFT tried 2 of its lowest paths, and a lower one may exist. Moves between sites, of the spectators too, are taken to be faster than the step.", "known_errors": ["Against 15 barriers of small molecules on Ru, Rh, Ir and NiAl, derived from measurements (three are those of functionals that match molecular beams, one of them RPBE), the mean absolute error was 0.41 eV (46% of the mean size) in rev-vdW-DF2, 0.50 (55%) in r²SCAN+rVV10, 0.35 (39%) in optB88-vdW and 0.16 (18%) in RPBE. On average rev-vdW-DF2 put the 7 from the gas 0.56 eV (77%) too low, the 5 splittings on the surface 0.29 eV (31%) too low and the 3 recombinations 0.28 eV (22%) too high. In rev-vdW-DF2, 29 differences between them of over 0.2 eV (0.87 on average) were 58% off, and 86% had the right sign. So rev-vdW-DF2 missed our pass mark (0.2 eV and 25%, with differences under 50% off and 85% right in sign). RPBE met it. Trends between faces are barely tested. No measured case had a halogen, a precursor or a large ligand, or was on Mo or a silicide.", "In all 26 whole reactions that were checked against tabulated enthalpies (of metal halides, carbonyls and RuO₄), all four methods put the way from the gaseous precursor to the film too far uphill, by a mean 1.6 to 1.9 eV a molecule (47% to 57% of the mean size). Their spread doesn't show this error, and how it's shared among the steps is unknown.", "That check is of clean faces. Among spectators only two values were checked, water's binding among O on Ru and CO's barrier to burning among O on Rh (with 0.44 of a layer, against the measured 0.5), and the mean absolute error was 0.18 eV (20% of the mean size) in rev-vdW-DF2, 0.33 (37%) in r²SCAN+rVV10, 0.18 (21%) in optB88-vdW and 0.27 (30%) in RPBE. These are too few for a pass.", "A lower arrangement may exist. A fragment that is no step's reactant has seldom had such a start.", "Of 161 random states and tops on covered faces, a search twice as long from another seed found one lower by over 0.1 eV for 29 (18%), by 1.12 eV at most, and only a higher one for 25. It found one for 1 of the 2 that had none.", "In 14 random cases with no spin in the narrower cells, VASP's r²SCAN+rVV10 gave the saddles' heights over their two ends within 0.008 eV of this program's on average (1.0% of their mean size), and 0.04 eV at worst."], "outcome": "The top is a saddle that was converged on DFT's forces, with a negative curvature along its mode. DFT relaxations from its two sides gave the structures before and after it. Those could stop at 0.05 eV/Å, so either may be a shelf and no true minimum.", "top_above_the_reactants_eV": {"covered": {"rev-vdW-DF2": 0.3, "r²SCAN+rVV10": 0.27, "optB88-vdW": 0.2, "RPBE": -0.06, "range": "0.36 eV, 173% of their mean size (0.10 eV without RPBE)"}, "clean": {"rev-vdW-DF2": 0.6, "r²SCAN+rVV10": 0.63, "optB88-vdW": 0.67, "RPBE": 0.82}}, "top_above_the_free_molecule_eV": {"covered": {"rev-vdW-DF2": -0.69, "r²SCAN+rVV10": -0.86, "optB88-vdW": -0.65, "RPBE": 1.74, "range": "2.60 eV, 264% of their mean size (0.21 eV without RPBE)", "signs": "differ, but only by RPBE's"}, "clean": {"rev-vdW-DF2": -2.61, "r²SCAN+rVV10": -2.93, "optB88-vdW": -2.58, "RPBE": -0.97}}, "rise_of_the_top_from_the_clean_face_eV": {"rev-vdW-DF2": 1.91, "r²SCAN+rVV10": 2.07, "optB88-vdW": 1.93, "RPBE": 2.71, "range": "0.80 eV, 37% of their mean size (0.16 eV without RPBE)", "signs": "agree"}, "entrance": {"about": "A rough estimate of what it costs to get through the layer. PET-MAD pressed the molecule through the layer onto the slab and lifted it off in several ways, and DFT relaxed only the highest point of the lowest one or two, with the height of its centre held and springs that keep its bonds from stretching far, which can raise it. A point whose layer then moved by over 0.8 Å is passed over, so the easiest way in may be lower. It lay 2.5 Å from the slab. That is no saddle, it includes any rearranging of the layer, and the factor has no entropy.", "above_the_free_molecule_eV": {"rev-vdW-DF2": 0.29, "r²SCAN+rVV10": 0.28, "optB88-vdW": 0.23, "RPBE": 2.31, "range": "2.08 eV, 268% of their mean size (0.06 eV without RPBE)", "signs": "agree"}, "°C": [200, 300, 400], "log10_Boltzmann_factor": {"rev-vdW-DF2": [-3.1, -2.5, -2.2], "r²SCAN+rVV10": [-3.0, -2.5, -2.1], "optB88-vdW": [-2.5, -2.0, -1.7], "RPBE": [-24.6, -20.3, -17.3], "range": [22.1, 18.3, 15.6], "range_without_RPBE": [0.6, 0.5, 0.5]}}, "rates": {"about": "By transition-state theory, at kT/h over the highest in free energy of the top and the two sides, with no tunnelling, diffusion or count of equivalent paths. Where two fragments meet, a constant is per site, and is to be multiplied by both coverages. The adsorbate's atoms vibrate harmonically on a rigid slab, with imaginary modes and those under 50 cm⁻¹ raised to that, which understates the entropy of what is loosely bound. They leave out the layer's own vibrations and the entropy of its arrangements. The products apart have no energy here, so no rise to them is counted.", "°C": [200, 300, 400], "forward": {"rev-vdW-DF2_zero_point_change_to_the_top_eV": -0.03, "rev-vdW-DF2_prefactor_over_the_top_at_300_°C_per_s": "8.1e+12", "log10_rate_constant_per_s": {"rev-vdW-DF2": [10.0, 10.5, 10.9], "r²SCAN+rVV10": [10.3, 10.8, 11.1], "optB88-vdW": [11.0, 11.4, 11.7], "RPBE": [13.0, 13.1, 13.1], "range": [3.0, 2.6, 2.2], "range_without_RPBE": [1.0, 0.9, 0.8]}}, "from_the_gas": {"about": "Of an ideal gas that is trapped at every collision, and then either leaves or takes this step, on 15 sites a nm². It assumes a free way to where the path begins, which may be a ready hole in the layer, so the real chance may be orders of magnitude lower, as by the entrance's factor.", "collisions_per_site_and_s_at_10_Pa": [6800.0, 6200.0, 5700.0], "log10_chance_per_collision_if_the_way_in_is_free": {"rev-vdW-DF2": [-0.5, -1.4, -2.1], "r²SCAN+rVV10": [0.0, -0.3, -0.9], "optB88-vdW": [-0.9, -1.8, -2.4], "RPBE": [-27.2, -23.5, -20.8], "range": [27.2, 23.2, 19.9], "range_without_RPBE": [0.9, 1.5, 1.5]}}}, "in_rev-vdW-DF2": {"apart": {"Ni(CH2CHCH2)2*": "Ni to 1 Ni and 3 Si; C to 1 Si (×2)"}, "along_the_path": {"before": {"eV_against_the_top_on_the_structures_mesh": -0.07, "parting_Ni1–C5_Å": 2.27, "bonded": "Ni to 3 Si; C to 1 Si (×2); Ni to a spectator's I"}, "top": {"eV_against_the_top_on_the_structures_mesh": 0.0, "parting_Ni1–C5_Å": 2.85, "bonded": "Ni to 1 Ni and 3 Si; C to 1 Si (×2); Ni to a spectator's I"}, "after": {"eV_against_the_top_on_the_structures_mesh": 0.0, "parting_Ni1–C5_Å": 3.06, "bonded": "Ni to 1 Ni and 3 Si; C to 1 Si (×2); Ni to a spectator's I"}}, "at_the_top": {"bonds_to_the_slab_Å": {"Ni1–Si(s)": [2.24, 2.39, 2.7], "Ni1–Ni(s)": [2.62], "C2–Si(s)": [1.93], "C15–Si(s)": [1.94]}, "own_bonds_Å": {"C2–C5": 1.49, "C5–C7": 1.34, "Ni1–C10": 2.13, "Ni1–C13": 2.19, "C10–C13": 1.38, "C13–C15": 1.48}, "bader_charge_e": -1.23, "bader_charges_e": {"Ni1": 0.04, "C2": -0.63, "C5": -0.05, "C7": -0.08, "C10": -0.12, "C13": -0.09, "C15": -0.61}, "work_function_eV": {"the_layer_alone": 4.92, "with_it": 4.44}, "wavenumbers_cm-1": "76 121 130 152 155 184 216 230 245 271 292 296 368 416 425 460 566 641 689 696 726 901 911 926 927 967 980 1032 1046 1108 1111 1188 1193 1245 1293 1352 1359 1389 1396 1504 1612 2931 2935 2988 3026 3029 3040 3054 3076 3124 3167", "to_the_nearest_spectators_Å": ["Ni1–I(l) 2.70", "H16–I(l) 2.60", "H14–I(l) 2.63", "H4–I(l) 2.66"], "structure_Å": "Ni1 0.00 0.00 1.32; C2 1.58 2.61 1.94; H3 2.57 2.28 2.28; H4 1.66 3.70 1.84; C5 0.55 2.26 2.97; H6 0.95 1.88 3.91; C7 -0.77 2.44 2.86; H8 -1.24 2.82 1.95; H9 -1.44 2.23 3.70; C10 -0.73 -0.75 3.17; H11 -0.51 0.08 3.84; H12 -0.27 -1.71 3.41; C13 -1.81 -0.71 2.32; H14 -2.42 0.20 2.30; C15 -2.45 -1.93 1.79; H16 -1.91 -2.82 2.12; H17 -3.46 -1.98 2.22; Si(s) -1.59 0.79 -0.27; Si(s) 0.21 -1.47 -0.36; Ni(s) 2.19 -0.35 -0.08; Si(s) 1.50 1.91 0.14; Si(s) -2.73 -2.07 -0.12; I(l) 2.37 -0.58 2.49; I(l) 0.24 -4.22 2.51; I(l) -4.45 1.86 2.11; I(l) -0.11 5.62 1.32"}}, "notes": ["Where a top lies below the reactants or the products, the barrier is only the rise to the higher of those.", "In RPBE the reactant lies above the free molecule at this structure, so barriers and rates from that state mean little there."], "doubts": ["Some of these results are doubtful; see the notes after them."], "notes_on_the_results": {"doubts": ["On a rigid slab the saddle has no imaginary mode, so its lowest one is left out of the rates.", "The top, with the layer, moves an atom of the slab by about 0.88 Å, so it doesn't simply lie on the face as that was cut."]}, "run_times": ["a search for a fragment's layers with the learned potential PET-MAD (102 atoms): 2,554 s on 16 vCPUs (AMD EPYC).", "anneals by molecular dynamics, and relaxations with a learned potential, and not DFT (96 atoms): 101 s on one shared H100.", "relaxations with a learned potential, and not DFT (96 atoms): 1 s on one shared H100.", "rev-vdW-DF2 relaxation of a slab in our DFT code, 5 runs (96 atoms): 73 to 123 s each on 16 vCPUs (AMD EPYC).", "rev-vdW-DF2 single point on a slab in our DFT code, with a search for lower electronic states, 4 runs (96 to 113 atoms): 48 to 591 s each on 16 vCPUs (AMD EPYC, Intel Xeon).", "a search for a fragment's poses with the learned potential PET-MAD (107 atoms): 1,981 s on 16 vCPUs (AMD EPYC).", "a search for a step's saddles with the learned potential PET-MAD, 2 runs (107 to 113 atoms): 2,298 to 2,399 s each on 16 vCPUs (AMD EPYC, Intel Xeon).", "a search for a fragment's poses among spectators with the learned potential PET-MAD (113 atoms): 1,208 s on 16 vCPUs (AMD EPYC).", "rev-vdW-DF2 search for a saddle and its ends in our DFT code, with the learned potential PET-MAD choosing the steps (113 atoms): 2,275 s on 16 vCPUs (Intel Xeon).", "r²SCAN+rVV10 single point on a slab in our DFT code, with a search for lower electronic states, 2 runs (96 to 113 atoms): 176 to 398 s each on 16 vCPUs (Intel Xeon).", "optB88-vdW single point on a slab in our DFT code, with a search for lower electronic states, 2 runs (96 to 113 atoms): 64 to 184 s each on 16 vCPUs (AMD EPYC, Intel Xeon).", "RPBE single point on a slab in our DFT code, with a search for lower electronic states, 2 runs (96 to 113 atoms): 96 to 99 s each on 16 vCPUs (AMD EPYC, Intel Xeon).", "rev-vdW-DF2 force constants of an adsorbate by finite differences in our DFT code, 3 runs (113 atoms): 762 to 2,537 s each on 16 vCPUs (Intel Xeon)."]}